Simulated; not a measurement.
{"formula": "SnF2", "space_group": "P2_12_12_1", "property": "Seebeck coefficient against doping and temperature", "of": {"carriers": "electrons"}, "method": {"name": "Boltzmann equation at a constant relaxation time, on r²SCAN's bands with spin–orbit coupling", "program": "The DFT code and BoltzTraP2 26.3.1", "known_error": "In our only tests with gaps over 1 eV in r²SCAN, on three oxides and TiCoSb, whose gaps reach 2.2 eV, it fell short of all 14 measured coefficients, typically by a third. Our checks add no k-points between the lines that a note describes, so a value can occasionally be off by several times what they show, above all where many bands cross near an edge, as in a supercell."}, "notes": ["Each mass is that of one parabolic band with as many electrons and the same conductivity or Seebeck coefficient.", "The values without an axis are for grains of all orientations side by side.", "While one sign of carrier conducts, the coefficient depends on how the relaxation time changes with energy, and not on its length. The second set of values has scattering in proportion to the density of states, which in doped crystals missed measurements by more, nearly always falling short, and sometimes had the wrong sign.", "Doping only moves the Fermi level in the static crystal's bands, which is crude at 10²¹ per cm³. Phonon drag and polarons are left out, and whether the crystal can be so doped or so heated isn't calculated.", "The remaining notes are on the crystal's structure and ground state.", "A real form can lie above another if it is made at high pressure or temperature. DFT can also misrank two forms, as r²SCAN puts rutile above anatase, and hcp Co above bcc.", "The gap of a halide in r²SCAN is typically 25 to 35% too narrow, by our tests."], "caution": "Some of these results are doubtful; see the notes after them.", "values": {"net_doping_per_cm3": [1e+18, 1e+19, 1e+20, 1e+21], "seebeck_coefficient_microvolt_per_K": {"300 K": [-561, -364, -183, -65], "600 K": [-670, -473, -280, -121], "900 K": [-732, -534, -338, -160]}, "seebeck_coefficient_with_scattering_by_density_of_states_microvolt_per_K": {"300 K": [-494, -297, -117, -18], "600 K": [-590, -393, -202, -59], "900 K": [-654, -456, -262, -99]}, "seebeck_coefficient_by_axis_microvolt_per_K": {"a": {"300 K": [-551, -354, -170, -48], "600 K": [-648, -450, -257, -98], "900 K": [-708, -510, -314, -140]}, "b": {"300 K": [null, null, -186, -59], "600 K": [-668, -470, -277, -112], "900 K": [-726, -527, -331, -151]}, "c": {"300 K": [-565, -368, -190, -78], "600 K": [-687, -489, -297, -137], "900 K": [-750, -552, -356, -175]}}, "conductivity_over_relaxation_time_1e18_per_ohm_m_s": {"300 K": [0.033, 0.33, 3.2, 26], "600 K": [0.029, 0.29, 2.8, 24], "900 K": [0.025, 0.25, 2.4, 21]}, "conductivity_over_relaxation_time_by_axis_1e18_per_ohm_m_s": {"a": {"300 K": [0.028, 0.28, 2.7, 16], "600 K": [0.022, 0.21, 2.1, 14], "900 K": [0.017, 0.17, 1.6, 13]}, "b": {"300 K": [null, null, 3.4, 27], "600 K": [0.03, 0.3, 3.0, 24], "900 K": [0.026, 0.26, 2.5, 22]}, "c": {"300 K": [0.036, 0.36, 3.6, 33], "600 K": [0.034, 0.34, 3.4, 32], "900 K": [0.032, 0.32, 3.2, 30]}}, "fermi_level_above_the_conduction_band_bottom_eV": {"300 K": [-0.1, -0.04, 0.03, 0.17], "600 K": [-0.27, -0.15, -0.02, 0.15], "900 K": [-0.46, -0.28, -0.1, 0.12]}, "conductivity_mass_in_electron_masses": {"300 K": [0.86, 0.86, 0.87, 1.1], "600 K": [0.98, 0.99, 1.0, 1.2], "900 K": [1.1, 1.1, 1.2, 1.3]}, "seebeck_mass_in_electron_masses": {"300 K": [1.7, 1.7, 1.8, 2.2], "600 K": [2.0, 2.0, 2.0, 2.3], "900 K": [2.1, 2.1, 2.1, 2.2]}, "highest_power_factor_over_relaxation_time_1e10_W_per_m_K2_s": {"300 K": 12, "600 K": 35, "900 K": 55}, "doping_at_that_power_factor_per_cm3": {"300 K": 3e+20, "600 K": 8e+20, "900 K": 1e+21}, "seebeck_coefficient_at_that_power_factor_microvolt_per_K": {"300 K": -118, "600 K": -136, "900 K": -160}, "gap_of_these_bands_eV": 3.64}, "structure": {"cell": {"a": 4.943, "b": 5.164, "c": 8.584}, "sites": [["Sn", "4a", 0.2446, -0.0005, 0.3773], ["F", "4a", 0.0437, 0.6252, 0.4698], ["F", "4a", 0.1039, 0.2637, 0.7159]], "relaxed_in": "r²SCAN", "starting_structure": "a calculated one from the Materials Project"}, "ground_state": {"method": "r²SCAN", "program": "dft", "energy_above_hull_meV_per_atom": 8, "magnetic_order": "none"}, "notes_on_the_results": {"notes": ["The bands have a gap of 3.64 eV, against a gap of 3.66 eV without spin–orbit coupling.", "Within 0.3 eV of their bottom, the conduction bands have minima at the zone-boundary point k = (0.5, 0.5, 0) (one valley, shared by 2 bands), at a point near k = (0, 0.42, 0) (2 valleys, with one spin, 0.06 eV higher) and at a point near k = (0.4, 0, 0) (2 valleys, with one spin, 0.19 eV higher). Here k is in the reciprocal axes of the conventional cell. Valleys with a barrier of under 15 meV between them count as one. Where the coupling parts the spins, a valley that is named for a point may lie beside it. Where two bands cross, the interpolation can make the crossing look like a valley.", "The sums count the calculated bands' states within 1.2 eV of the band edges, with BoltzTraP2's limit on the Fermi function's argument (fd._FD_XMAX) set to 60. For the second set, our script finds the mean squared velocity at each energy in bins of 0.005 meV, on up to eight randomly shifted k-meshes.", "BoltzTraP2 interpolated the bands from 686 k-points that symmetry leaves distinct, and misses further points near the edges by about 1 meV. The crystal's lattice planes lie up to 8.6 Å apart, so each k-point near a band edge was put on a line of 12 across the zone, at right angles to those planes. As a check, the sums were repeated with lines of half as many, and with a Fourier series that is smoother from one line to the next, each time with other random shifts. That changes the given tables of Seebeck coefficients and conductivities by 4% or less, with a coefficient's size taken as at least 86 μV/K and at most 500. Any that it changes by over 5%, or doesn't give, is null, as is an axis's coefficient wherever its conductivity is. So is any mass or power factor that rests on one, or itself changes by over 10%, or whose best doping isn't settled.", "The highest power factor is sought among the dopings of 10¹⁷ to 10²¹ per cm³ that give the coefficient the carriers' own sign, and leave the Fermi level within 0.5 eV of the gap. At 900 K it is still rising at one of those limits.", "The remaining notes are on the crystal's structure and ground state.", "The crystal lies 8 meV per atom above another structure of this formula, one from our own calculations in space group Pbcn."]}, "run_times": {"this_property": ["r²SCAN+SOC single point with band energies, 5 runs (12 atoms, 48 k-points): from 21 s (bands at 42 k-points) to 4.8 min (bands at 220 k-points) on 16 vCPUs, summing to 11 min.", "BoltzTraP2, band interpolation and Boltzmann transport, 3 runs (12 atoms, 16 bands): from 26 s to 32 s (both of those: 686 irreducible k-points) on 4 vCPUs (AMD EPYC), summing to 86 s.", "BoltzTraP2, band interpolation and search for valleys (12 atoms, 16 bands, 252 irreducible k-points): 2 s on 4 vCPUs (Intel Xeon).", "Together these used 3.2 vCPU-hours."]}}